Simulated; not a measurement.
{"material": "amorphous SiO₂/largely crystalline HfO₂ with an oxide layer of 75% P and 25% Pr", "family": "dipole layers between amorphous silica and largely crystalline hafnia", "design": {"dopant": "P", "codopant": "Pr", "share": 25}, "added_cations_1e14_per_cm2": {"P": 5.44, "Pr": 1.81}, "method": "Learned potentials made this structure. NEP89 quenched the two films, and PET-MAD relaxed them, and then, with every mass set to 25 u, melted the middle of the stack at 5000 K, held it at 3200 K for 4.5 ps, cooled it to 1400 K in 9 ps and then to 100 K, and relaxed it. r²SCAN in our DFT code at 500 eV (PAW, Γ point, dipole correction) then relaxed it for up to 12 steps, towards 0.12 eV/Å. Atoms tagged 0 stayed where the potentials put them, and those tagged 2 moved as one body. The undoped stacks' and crystalline oxides' values were calculated beforehand in our DFT code, with the same PAW files. A threshold shift is the vacuum step of a blank, which is the same stack with a layer of HfO₂, less this stack's. The learned potential is poor for open 4f shells, so it melted La in place of Pr, and only the DFT relaxation tells the two apart. There Pr is trivalent, with its 4f electrons held in the core, so their levels are left out of the gap. In trials with P alone, no chain of bonds joined the silica to the hafnia in 3 of 16 cells. The shift of such a cell is that of two separate faces with the oxide between them, and not of a bonded gate stack.", "check_against_measurements": "This method missed its check: for six elements, differences between mean shifts were 0.32 V off, where 0.25 was allowed and predicting no change gives 0.44. That supports a large change's direction, and not its size. The other quantities are unchecked. No measured shift was compared for P. No measured shift was compared for Pr.", "limits": "There is no silicon channel, gate metal or fixed charge, and the layer was put at the interface by hand. The potentials have no explicit long-range electrostatics. PET-MAD's energies favour large dipoles more than r²SCAN's do, so it probably exaggerates differences between layers. The slab's free faces can set its gap. The melt's height is fixed by an assumed volume for each oxide, which the added thickness mostly repeats.", "note": "This is one small glass. Its step scatters from glass to glass by 0.6 to 1.2 V, depending on the layer, so only the mean of many is a prediction. A state's shares are as our DFT code divides it among the atoms, and another division would give other shares.", "caution": "Some of these results are doubtful; see the notes after them.", "zero_of_the_shifts": "The blank only adds HfO₂ to HfO₂, which should shift nothing, yet its vacuum step lies 0.26 ± 0.05 V from that of the stack with no layer, for an unknown cause. So the zero of these shifts is unsure by about that much, and those from the blank were mostly more negative than the measured ones.", "threshold_shift_of_all_cells_V": {"mean": -0.481, "standard_error": 0.098, "cells": 127, "mean_from_the_stack_with_no_layer": -0.208}, "r2SCAN": {"vacuum_step_hafnia_less_silica_eV": -1.601, "slab_gap_eV": 4.42, "highest_filled_state_shares": {"O": 0.94, "Si": 0.01, "Hf": 0.01, "P": 0.05, "Pr": 0.0}, "lowest_empty_state_shares": {"O": 0.39, "Si": 0.0, "Hf": 0.6, "P": 0.0, "Pr": 0.0}, "threshold_shift_V": 0.03, "largest_force_left_eV_per_angstrom": 0.079, "dopants": {"P": {"effective_coordination_number": 3.9, "oxygen_bond_angstrom": 1.535, "share_of_its_oxygens_on_Si": 0.17, "share_of_its_oxygens_on_Hf": 0.57}, "Pr": {"effective_coordination_number": 6.05, "oxygen_bond_angstrom": 2.446, "share_of_its_oxygens_on_Si": 0.07, "share_of_its_oxygens_on_Hf": 0.71}}, "Si_O_Si_bridges": 45, "oxygens_on_one_Si": 6, "O_O_bonds": 0}, "structure_from_the_learned_potentials": {"cell_angstrom": [10.5, 10.5, 30.0], "elements": "O Si Si O O Si Si O O Si O O O O O O Si Si O O O O O Si O O O O O Si O O Si Si Si O O O O O Si O Si O O Si O Si O O O O O O Si Si Si O Si O Si O O O O O Si Si Si O O O O O O O Hf O O Hf Hf O Hf O Hf O O Hf O O O Hf O O Hf O Hf O O Hf O O O O Hf O O O Hf Hf O O O Hf O Hf O Hf O O O Hf O Hf O Hf O O O Hf O O Hf O O Hf O Hf O O O Hf O O O O O P P O O O P O O O Pr Pr O P O O O O O P O P O O", "tags": "01110110100100100000110011110000010110001101001101000110001101001101100012212112121121211212222111121122221221122221211121122112121112212211212211111111111111111111111111", "positions_angstrom": [[3.617, 1.126, 7.369], [1.481, 1.207, 10.746], [7.953, 0.704, 12.011], [8.33, 0.854, 10.442], [2.63, 7.328, 5.542], [7.09, 5.665, 11.57], [2.982, 2.698, 13.068], [6.095, 4.151, 5.779], [7.135, 6.977, 12.56], [1.507, 3.139, 6.165], [9.418, 0.23, 5.996], [2.254, 8.228, 10.094], [2.141, 4.634, 5.926], [0.182, 6.115, 5.988], [6.053, 2.875, 10.159], [10.441, 2.784, 5.833], [6.279, 2.517, 5.97], [1.749, 6.162, 6.318], [7.219, 9.412, 6.848], [8.988, 1.961, 7.919], [2.86, 9.09, 14.957], [9.245, 1.057, 12.999], [2.459, 2.173, 5.268], [8.832, 9.543, 6.949], [6.642, 4.304, 12.293], [5.41, 8.35, 11.186], [7.98, 8.043, 10.351], [1.577, 8.204, 12.729], [9.32, 8.074, 6.553], [2.61, 7.685, 8.638], [4.846, 8.746, 6.309], [6.202, 2.205, 7.568], [6.778, 5.261, 6.77], [6.997, 8.332, 11.646], [9.443, 6.507, 6.924], [0.187, 1.562, 9.829], [6.755, 1.7, 12.38], [1.699, 2.822, 7.76], [9.465, 6.393, 8.556], [7.808, 2.2, 5.518], [1.16, 8.573, 11.22], [5.932, 5.983, 10.436], [3.26, 8.761, 6.086], [10.415, 7.639, 10.788], [5.09, 1.649, 5.253], [9.194, 1.832, 6.294], [2.771, 1.474, 9.781], [1.819, 8.048, 14.302], [9.324, 9.931, 8.447], [8.558, 5.586, 10.849], [3.969, 6.852, 8.952], [2.619, 8.9, 7.563], [6.53, 4.688, 8.27], [1.105, 10.187, 11.198], [5.914, 2.94, 11.776], [3.077, 2.262, 8.396], [6.088, 8.315, 7.215], [6.265, 6.781, 6.725], [9.142, 6.912, 10.09], [0.259, 5.368, 13.616], [3.602, 1.123, 5.738], [4.382, 2.834, 12.251], [8.343, 5.433, 6.425], [1.749, 6.509, 7.926], [7.479, 9.692, 12.354], [9.522, 2.114, 15.337], [5.746, 3.326, 8.647], [9.342, 0.941, 9.162], [5.244, 7.342, 9.875], [5.972, 8.356, 8.848], [3.092, 10.142, 5.235], [4.138, 3.494, 8.496], [2.946, 9.769, 17.547], [0.143, 7.787, 22.741], [0.192, 9.538, 24.696], [9.306, 5.696, 20.892], [1.558, 9.536, 23.221], [6.318, 7.998, 18.907], [4.311, 2.794, 20.302], [6.806, 2.53, 23.24], [2.624, 6.245, 19.456], [5.395, 0.784, 22.751], [5.724, 4.338, 20.438], [8.64, 0.502, 18.824], [9.398, 4.281, 24.332], [3.081, 6.154, 17.524], [8.25, 9.534, 24.761], [0.308, 4.108, 20.6], [1.024, 0.753, 19.224], [7.918, 4.28, 22.953], [9.896, 4.795, 18.721], [6.806, 6.031, 23.239], [2.993, 9.534, 24.755], [8.252, 6.034, 24.761], [1.557, 2.536, 23.218], [6.242, 9.599, 21.053], [5.44, 7.669, 20.637], [3.505, 0.377, 20.187], [9.277, 8.627, 17.013], [6.81, 9.532, 23.235], [1.051, 9.442, 21.11], [4.246, 5.808, 20.509], [5.436, 2.53, 24.712], [5.391, 4.279, 22.753], [1.556, 6.036, 23.221], [2.672, 7.787, 22.937], [8.797, 7.054, 19.025], [7.921, 7.782, 22.948], [9.396, 7.783, 24.331], [9.979, 0.637, 20.462], [6.613, 6.109, 21.172], [5.392, 7.775, 22.752], [8.251, 2.53, 24.765], [9.398, 0.783, 24.33], [5.437, 6.028, 24.712], [2.225, 9.517, 19.328], [0.141, 4.285, 22.74], [2.634, 2.14, 19.469], [7.198, 4.199, 16.71], [1.533, 2.594, 21.122], [0.194, 2.536, 24.697], [2.588, 0.51, 15.833], [9.552, 2.591, 20.262], [4.139, 4.284, 24.333], [5.436, 9.532, 24.702], [2.982, 4.186, 16.98], [1.323, 6.001, 21.069], [2.675, 0.784, 22.935], [9.057, 9.204, 20.435], [4.14, 7.783, 24.333], [1.122, 7.739, 19.141], [7.521, 4.711, 19.302], [10.349, 7.7, 20.697], [2.671, 4.288, 22.937], [0.192, 6.034, 24.698], [5.443, 0.962, 20.581], [0.146, 0.79, 22.739], [4.141, 0.783, 24.332], [3.688, 8.09, 19.614], [2.038, 4.189, 19.069], [7.923, 0.782, 22.945], [8.014, 9.047, 18.572], [2.994, 2.535, 24.748], [2.994, 6.037, 24.753], [4.708, 4.187, 15.976], [4.731, 0.36, 16.174], [6.921, 1.6, 16.482], [1.56, 5.131, 14.228], [9.903, 0.991, 14.42], [0.381, 8.205, 15.144], [9.251, 10.115, 15.02], [6.656, 2.531, 21.087], [10.187, 9.293, 16.01], [2.718, 2.167, 17.38], [2.352, 6.505, 14.534], [5.179, 4.394, 18.313], [8.666, 2.635, 17.552], [4.599, 8.156, 16.997], [5.86, 6.288, 16.683], [8.753, 5.576, 19.427], [0.666, 10.242, 16.648], [5.677, 0.883, 18.533], [1.829, 2.095, 12.061], [0.881, 0.72, 14.322], [3.156, 1.879, 14.439], [5.826, 4.784, 16.909], [6.671, 9.671, 17.05], [5.98, 0.575, 17.029], [1.571, 4.431, 15.633], [2.573, 4.278, 13.384]]}, "structure_after_r2SCAN": {"cell_angstrom": [10.5, 10.5, 30.0], "elements": "O Si Si O O Si Si O O Si O O O O O O Si Si O O O O O Si O O O O O Si O O Si Si Si O O O O O Si O Si O O Si O Si O O O O O O Si Si Si O Si O Si O O O O O Si Si Si O O O O O O O Hf O O Hf Hf O Hf O Hf O O Hf O O O Hf O O Hf O Hf O O Hf O O O O Hf O O O Hf Hf O O O Hf O Hf O Hf O O O Hf O Hf O Hf O O O Hf O O Hf O O Hf O Hf O O O Hf O O O O O P P O O O P O O O Pr Pr O P O O O O O P O P O O", "tags": "01110110100100100000110011110000010110001101001101000110001101001101100012212112121121211212222111121122221221122221211121122112121112212211212211111111111111111111111111", "positions_angstrom": [[3.617, 1.126, 7.369], [1.44, 1.152, 10.683], [7.912, 0.667, 11.964], [8.281, 0.83, 10.404], [2.63, 7.328, 5.542], [7.042, 5.636, 11.575], [2.936, 2.61, 12.969], [6.095, 4.151, 5.779], [7.09, 6.951, 12.566], [1.507, 3.139, 6.165], [9.418, 0.23, 5.996], [2.249, 8.234, 10.072], [2.141, 4.634, 5.926], [0.182, 6.115, 5.988], [6.061, 2.866, 10.152], [10.441, 2.784, 5.833], [6.279, 2.517, 5.97], [1.749, 6.162, 6.318], [7.219, 9.412, 6.848], [8.988, 1.961, 7.919], [2.729, 8.819, 14.836], [9.232, 0.983, 12.917], [2.459, 2.173, 5.268], [8.832, 9.543, 6.949], [6.563, 4.287, 12.3], [5.377, 8.332, 11.184], [7.942, 8.003, 10.356], [1.534, 8.103, 12.606], [9.32, 8.074, 6.553], [2.61, 7.685, 8.638], [4.846, 8.746, 6.309], [6.202, 2.205, 7.568], [6.778, 5.261, 6.77], [6.961, 8.299, 11.643], [9.443, 6.507, 6.924], [0.152, 1.559, 9.802], [6.754, 1.684, 12.37], [1.699, 2.822, 7.76], [9.465, 6.393, 8.556], [7.808, 2.2, 5.518], [1.102, 8.542, 11.137], [5.9, 5.97, 10.434], [3.26, 8.761, 6.086], [10.373, 7.605, 10.727], [5.09, 1.649, 5.253], [9.194, 1.832, 6.294], [2.747, 1.43, 9.748], [1.673, 7.828, 14.153], [9.324, 9.931, 8.447], [8.504, 5.55, 10.845], [3.969, 6.852, 8.952], [2.619, 8.9, 7.563], [6.53, 4.688, 8.27], [1.012, 10.146, 11.129], [5.891, 2.905, 11.763], [3.077, 2.262, 8.396], [6.088, 8.315, 7.215], [6.265, 6.781, 6.725], [9.096, 6.867, 10.079], [0.16, 5.224, 13.335], [3.602, 1.123, 5.738], [4.358, 2.708, 12.193], [8.343, 5.433, 6.425], [1.749, 6.509, 7.926], [7.432, 9.668, 12.334], [9.547, 1.866, 15.298], [5.746, 3.326, 8.647], [9.314, 0.934, 9.147], [5.235, 7.337, 9.866], [5.972, 8.356, 8.848], [3.092, 10.142, 5.235], [4.138, 3.494, 8.496], [2.891, 9.56, 17.308], [-0.286, 7.457, 22.353], [-0.237, 9.208, 24.308], [8.921, 5.393, 20.51], [1.129, 9.207, 22.833], [5.9, 7.765, 18.533], [3.972, 2.473, 19.873], [6.378, 2.2, 22.851], [2.252, 5.946, 19.061], [4.967, 0.455, 22.363], [5.372, 3.997, 20.021], [8.324, 0.176, 18.449], [8.97, 3.951, 23.943], [2.873, 5.843, 17.184], [7.822, 9.204, 24.373], [-0.056, 3.816, 20.209], [0.668, 0.462, 18.868], [7.489, 3.95, 22.564], [9.543, 4.52, 18.347], [6.378, 5.701, 22.851], [2.565, 9.205, 24.367], [7.824, 5.704, 24.373], [1.129, 2.206, 22.83], [5.866, 9.263, 20.7], [5.042, 7.344, 20.253], [3.124, 0.074, 19.852], [9.02, 8.322, 16.726], [6.381, 9.202, 22.846], [0.672, 9.116, 20.715], [3.897, 5.45, 20.044], [5.008, 2.2, 24.323], [4.962, 3.95, 22.365], [1.128, 5.707, 22.832], [2.244, 7.457, 22.549], [8.366, 6.733, 18.633], [7.492, 7.452, 22.559], [8.968, 7.453, 23.943], [9.62, 0.317, 20.088], [6.229, 5.781, 20.773], [4.964, 7.446, 22.364], [7.822, 2.2, 24.376], [8.97, 0.454, 23.942], [5.009, 5.698, 24.324], [1.852, 9.219, 18.898], [-0.288, 3.955, 22.351], [2.263, 1.839, 19.147], [6.981, 3.886, 16.294], [1.125, 2.285, 20.76], [-0.235, 2.206, 24.308], [2.462, 0.299, 15.624], [9.195, 2.284, 19.835], [3.711, 3.954, 23.945], [5.007, 9.202, 24.314], [2.846, 3.862, 16.638], [0.934, 5.701, 20.682], [2.246, 0.454, 22.547], [8.68, 8.883, 20.07], [3.711, 7.453, 23.945], [0.743, 7.438, 18.716], [7.183, 4.352, 18.923], [9.988, 7.396, 20.3], [2.242, 3.959, 22.549], [-0.236, 5.704, 24.309], [5.062, 0.607, 20.19], [-0.283, 0.46, 22.351], [3.712, 0.453, 23.943], [3.249, 7.776, 19.37], [1.677, 3.885, 18.712], [7.495, 0.453, 22.556], [7.653, 8.738, 18.208], [2.566, 2.205, 24.36], [2.565, 5.707, 24.364], [4.506, 3.975, 15.52], [4.552, 0.117, 15.754], [6.74, 1.278, 16.166], [1.432, 4.957, 13.993], [9.866, 0.781, 14.32], [0.193, 7.922, 14.909], [9.165, 9.91, 14.833], [6.276, 2.189, 20.703], [10.013, 8.984, 15.813], [2.459, 1.871, 17.088], [2.221, 6.306, 14.374], [4.909, 4.012, 17.857], [8.399, 2.366, 17.32], [4.355, 7.845, 16.576], [5.694, 5.997, 16.376], [8.376, 5.27, 19.05], [0.544, 9.826, 16.52], [5.432, 0.478, 18.16], [1.771, 2.0, 12.008], [0.83, 0.449, 14.192], [3.009, 1.834, 14.365], [5.626, 4.491, 16.491], [6.424, 9.325, 16.597], [5.778, 0.251, 16.648], [1.386, 4.192, 15.351], [2.514, 4.195, 13.16]]}, "notes_on_the_results": {"known_limit": "Where our DFT code holds a lanthanide's 4f shell in the core, it uses pslibrary's PAW files with an added f projector. That projector was set by agreement with VASP, so a repeat in VASP isn't wholly independent. "}, "run_times": ["melt and quench of 2 cells with the learned potential PET-MAD, 64 runs (170 atoms): 2,153 to 7,219 s each on 4 vCPUs (AMD EPYC, Intel Xeon).", "r²SCAN relaxation in our DFT code, 128 runs (170 atoms): 154 to 1,458 s each on 16 vCPUs (AMD EPYC, Intel Xeon).", "HSE06 single point in our DFT code, 4 runs (170 atoms): 589 to 889 s each on 16 vCPUs (AMD EPYC, Intel Xeon)."]}